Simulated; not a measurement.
{"formula": "C7H12Cl3NO4", "space_group": "P-1", "property": "electric field gradients and quadrupole couplings", "method": {"name": "r²SCAN+rVV10", "program": "dft", "known_error": "In our tests on 74 crystals, 83 quadrupole couplings of various elements lay typically 10% from the measured ones, and within 25% four times in five, though small ones can be far off."}, "notes": ["The gradients are for atoms at rest. Vzz is the tensor's principal value of largest size. A coupling is the size of eQVzz/h, for the isotope's tabulated quadrupole moment Q (Stone, IAEA, INDC(NDS)-0833, 2021). A site's number counts its element's sites in the structure's order.", "Our tests had no ²H, and no ¹⁴N in a molecule. Where water or a CH₃, NH₃ or NH₄ group turns, a measured coupling is an average, and can be far smaller.", "The remaining notes are on the crystal's structure and ground state.", "In a crystal of molecules, the gap in r²SCAN+rVV10 was typically 35 to 45% narrower than by G₀W₀ in our tests."], "caution": "Some of these results are doubtful; see the notes after them.", "structure": {"cell": {"a": 7.154, "b": 8.281, "c": 10.054, "alpha": 108.04, "beta": 97.07, "gamma": 95.13}, "sites": [["C", "2i", 0.016, 0.2039, 0.3299], ["C", "2i", 0.0762, 0.7833, 0.539], ["C", "2i", 0.111, 0.042, 0.2849], ["C", "2i", 0.1274, 0.7828, 0.7928], ["C", "2i", 0.2664, 0.9456, 0.8619], ["C", "2i", 0.3127, 0.654, 0.1566], ["C", "2i", 0.4885, 0.6123, 0.2446], ["H", "2i", 0.0323, 0.2234, 0.5496], ["H", "2i", 0.0071, 0.9266, 0.256], ["H", "2i", 0.0504, 0.3723, 0.1298], ["H", "2i", 0.0601, 0.1625, 0.0574], ["H", "2i", 0.1242, 0.316, 0.356], ["H", "2i", 0.1322, 0.7544, 0.9903], ["H", "2i", 0.1475, 0.669, 0.5082], ["H", "2i", 0.186, 0.035, 0.1956], ["H", "2i", 0.1815, 0.8945, 0.5568], ["H", "2i", 0.2147, 0.0374, 0.3721], ["H", "2i", 0.2067, 0.6761, 0.7534], ["H", "2i", 0.4891, 0.0727, 0.8369], ["O", "2i", 0.1548, 0.5778, 0.1526], ["O", "2i", 0.2474, 0.0522, 0.9729], ["O", "2i", 0.3497, 0.7679, 0.1017], ["O", "2i", 0.4027, 0.9601, 0.7892], ["N", "2i", 0.0293, 0.7487, 0.9053], ["Cl", "2i", 0.302, 0.376, 0.8328], ["Cl", "2i", 0.4461, 0.4072, 0.263], ["Cl", "2i", 0.4774, 0.227, 0.5844]], "relaxed_in": "r²SCAN+rVV10", "starting_structure": "a measured one from the Crystallography Open Database"}, "values": {"sites": {"C1": {"Vzz_1e21_V_per_m2": 1.32, "asymmetry": 0.36}, "C2": {"Vzz_1e21_V_per_m2": 0.79, "asymmetry": 0.34}, "C3": {"Vzz_1e21_V_per_m2": 0.72, "asymmetry": 0.33}, "C4": {"Vzz_1e21_V_per_m2": 3.37, "asymmetry": 0.31}, "C5": {"Vzz_1e21_V_per_m2": 3.76, "asymmetry": 0.7}, "C6": {"Vzz_1e21_V_per_m2": 3.1, "asymmetry": 0.31}, "C7": {"Vzz_1e21_V_per_m2": -3.24, "asymmetry": 0.07}, "H1": {"Vzz_1e21_V_per_m2": 2.8, "asymmetry": 0.03, "isotope": "2H", "quadrupole_coupling_size_MHz": 0.193, "highest_NQR_line_MHz": 0.146}, "H2": {"Vzz_1e21_V_per_m2": 2.75, "asymmetry": 0.03, "isotope": "2H", "quadrupole_coupling_size_MHz": 0.19, "highest_NQR_line_MHz": 0.144}, "H3": {"Vzz_1e21_V_per_m2": 2.45, "asymmetry": 0.05, "isotope": "2H", "quadrupole_coupling_size_MHz": 0.169, "highest_NQR_line_MHz": 0.129}, "H4": {"Vzz_1e21_V_per_m2": 2.78, "asymmetry": 0.04, "isotope": "2H", "quadrupole_coupling_size_MHz": 0.192, "highest_NQR_line_MHz": 0.146}, "H5": {"Vzz_1e21_V_per_m2": 2.64, "asymmetry": 0.02, "isotope": "2H", "quadrupole_coupling_size_MHz": 0.182, "highest_NQR_line_MHz": 0.138}, "H6": {"Vzz_1e21_V_per_m2": 2.4, "asymmetry": 0.04, "isotope": "2H", "quadrupole_coupling_size_MHz": 0.166, "highest_NQR_line_MHz": 0.126}, "H7": {"Vzz_1e21_V_per_m2": 2.8, "asymmetry": 0.03, "isotope": "2H", "quadrupole_coupling_size_MHz": 0.193, "highest_NQR_line_MHz": 0.147}, "H8": {"Vzz_1e21_V_per_m2": 2.75, "asymmetry": 0.03, "isotope": "2H", "quadrupole_coupling_size_MHz": 0.19, "highest_NQR_line_MHz": 0.144}, "H9": {"Vzz_1e21_V_per_m2": 2.8, "asymmetry": 0.04, "isotope": "2H", "quadrupole_coupling_size_MHz": 0.193, "highest_NQR_line_MHz": 0.147}, "H10": {"Vzz_1e21_V_per_m2": 2.85, "asymmetry": 0.02, "isotope": "2H", "quadrupole_coupling_size_MHz": 0.197, "highest_NQR_line_MHz": 0.149}, "H11": {"Vzz_1e21_V_per_m2": 2.64, "asymmetry": 0.06, "isotope": "2H", "quadrupole_coupling_size_MHz": 0.182, "highest_NQR_line_MHz": 0.139}, "H12": {"Vzz_1e21_V_per_m2": 2.28, "asymmetry": 0.11, "isotope": "2H", "quadrupole_coupling_size_MHz": 0.158, "highest_NQR_line_MHz": 0.123}, "O1": {"Vzz_1e21_V_per_m2": -13.3, "asymmetry": 0.4, "isotope": "17O", "quadrupole_coupling_size_MHz": 8.21, "highest_NQR_line_MHz": 2.39}, "O2": {"Vzz_1e21_V_per_m2": -14.3, "asymmetry": 0.18, "isotope": "17O", "quadrupole_coupling_size_MHz": 8.84, "highest_NQR_line_MHz": 2.64}, "O3": {"Vzz_1e21_V_per_m2": -11.1, "asymmetry": 0.83, "isotope": "17O", "quadrupole_coupling_size_MHz": 6.88, "highest_NQR_line_MHz": 1.87}, "O4": {"Vzz_1e21_V_per_m2": 12.3, "asymmetry": 0.12, "isotope": "17O", "quadrupole_coupling_size_MHz": 7.62, "highest_NQR_line_MHz": 2.28}, "N": {"Vzz_1e21_V_per_m2": 2.69, "asymmetry": 0.25, "isotope": "14N", "quadrupole_coupling_size_MHz": 1.33, "highest_NQR_line_MHz": 1.08}, "Cl1": {"Vzz_1e21_V_per_m2": 38.9, "asymmetry": 0.03, "Vzz_axis": "towards a neighbouring C", "isotope": "35Cl", "quadrupole_coupling_size_MHz": 76.9, "highest_NQR_line_MHz": 38.5}, "Cl2": {"Vzz_1e21_V_per_m2": 38.8, "asymmetry": 0.01, "Vzz_axis": "towards a neighbouring C", "isotope": "35Cl", "quadrupole_coupling_size_MHz": 76.6, "highest_NQR_line_MHz": 38.3}, "Cl3": {"Vzz_1e21_V_per_m2": 38.6, "asymmetry": 0.02, "Vzz_axis": "towards a neighbouring C", "isotope": "35Cl", "quadrupole_coupling_size_MHz": 76.2, "highest_NQR_line_MHz": 38.1}}}, "ground_state": {"method": "r²SCAN+rVV10", "program": "dft", "energy_above_hull_meV_per_atom": 210, "magnetic_order": "none"}, "notes_on_the_results": {"notes": ["By Löwdin's projections, Cl1's p orbital along the axis of Vzz holds 1.23 electrons, and the two across it 1.94 each on average; Cl2's p orbital along the axis of Vzz holds 1.23 electrons, and the two across it 1.94 each on average; Cl3's p orbital along the axis of Vzz holds 1.23 electrons, and the two across it 1.94 each on average. These counts move charge from anions to cations, so they compare only between sites with like neighbours, and to about 0.03 electron. In our tests such counts followed large changes of a gradient, but not always those of about 10%.", "Where the asymmetry is near 1, Vzz's sign and axis say little.", "The remaining notes are on the crystal's structure and ground state.", "Its volume ends 6% smaller than in the measured structure from which it began. The calculation leaves out thermal and zero-point expansion."]}, "run_times": {"this_property": ["r²SCAN+rVV10 single point with electric field gradients (54 atoms, 96 k-points): 41 s on 16 vCPUs (Intel Xeon).", "r²SCAN+rVV10 single point (54 atoms, 96 k-points): 54 s on 16 vCPUs (Intel Xeon).", "Together these used 25 vCPU-minutes."]}}